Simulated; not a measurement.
{"formula": "BaHfF6", "space_group": "Cmme", "property": "pair of antisites", "of": {"defect": "Ba and Hf on each other's sites", "charge": 0}, "method": {"name": "r²SCAN supercell, relaxed in a fixed cell", "program": "dft", "known_error": "It wasn't checked against measurement; in our tests larger cells changed it by up to 0.52 eV, and may change it by more where the two atoms aren't neighbours or leave their sites."}, "notes": ["Two nearby atoms of unlike elements, from among Ba and Hf, were exchanged in a supercell of 96 atoms that repeats every 10.9 Å, and all atoms were relaxed in the fixed cell.", "Only the neutral defect was calculated, though in a crystal with a gap a charged one may cost less.", "The values leave out spin–orbit coupling.", "The remaining notes are on the crystal's structure and ground state.", "The gap of a halide in r²SCAN is typically 25 to 35% too narrow, by our tests.", "With spin–orbit coupling a gap in r²SCAN is usually too narrow, so it needn't be nearer the real one than the gap without."], "structure": {"cell": {"a": 7.578, "b": 11.487, "c": 5.459}, "sites": [["Ba", "4g", 0, 0.25, 0.4375], ["Hf", "4a", 0.25, 0, 0], ["F", "8m", 0, 0.0656, 0.1571], ["F", "16o", 0.1922, 0.1259, 0.7525]], "relaxed_in": "r²SCAN", "starting_structure": "a calculated one from the Materials Project"}, "values": {"energy_to_exchange_two_nearby_atoms_eV": 3.53}, "ground_state": {"method": "r²SCAN", "program": "dft", "energy_above_hull_meV_per_atom": 9, "magnetic_order": "none"}, "notes_on_the_results": {"notes": ["The cheapest pair is Ba–Hf (4.61 Å), whose exchange takes 3.53 eV.", "The mean distance to the atoms that were nearest to each site goes from 2.76 to 2.46 Å with Hf on Ba's site (10 F, which end at 1.92 to 3.62 Å) and from 2.12 to 2.62 Å with Ba on Hf's site (8 F, which end at 2.51 to 2.88 Å). Those atoms are each site's nearest before the swap, and needn't be so afterwards. The distances that shorten by 0.4 Å or more, to under 3.6 Å, are 3 F–Hf from 2.65 to 1.96 Å, 3 F–Hf from 2.65 to 2.14 Å, 1 F–Hf from 2.92 to 2.35 Å, 1 Ba–F from 4.26 to 2.97 Å, 1 Ba–F from 4.25 to 3.20 Å, 1 Ba–F from 4.26 to 3.59 Å and 46 more, which may include new bonds. In all, 1 Hf and 11 F move by 0.7 to 1.8 Å.", "The crystal's gap in r²SCAN is 8.05 eV, and the swap leaves 12.0 electrons in it, about 0.5 eV above the valence band (from 0.3 to 0.7 eV in this cell), and 2.0 empty states in it, about 7.7 eV above the valence band. Further empty levels lie down to about 0.3 eV under the conduction band, and further filled levels lie up to about 0.3 eV above the valence band.", "A learned potential (PET-OMat) gave DFT its first guesses. It also pushed the atoms around this pair to look for other minima, and the lowest that it reached in that way led DFT to a higher form. Also relaxed: Ba–Hf (4.61 Å) from a pushed guess, 0.03 eV higher; Ba–Hf (4.19 Å) from its first guess, 0.25 eV higher; Ba–Hf (4.19 Å) from a pushed guess, 0.31 eV higher.", "The remaining notes are on the crystal's structure and ground state.", "The crystal lies 9 meV per atom above another structure of this formula, one built by analogy with a form of BaZrF₆, in space group P2_1/c."]}, "run_times": {"this_property": ["The learned potential PET-OMat, relaxations of a supercell with an antisite pair (96 atoms, 2 defect positions): 4.0 min on 16 vCPUs (AMD EPYC).", "r²SCAN relaxation in a fixed cell, 5 runs (96 atoms, 6 k-points): from 92 s (7 steps) to 2.5 min (10 steps) on 16 vCPUs (Intel Xeon), summing to 9.6 min.", "r²SCAN single point, 11 runs (96 atoms): from 48 s to 2.8 min (both of those: 16 k-points) on 16 vCPUs, summing to 18 min.", "r²SCAN single point, 2 runs (16 atoms): 10 s (36 k-points) and 15 s (96 k-points) on 4 vCPUs (Intel Xeon).", "Together these used 8.4 vCPU-hours.", "Its runs, timed or not, include those on the perfect crystal."]}}